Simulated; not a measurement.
{"formula": "C20H14N2O2", "space_group": "P-1", "property": "point defect", "of": {"defect": "Cl on O's site", "site": ["O", "2i", 0.4048, 0.9165, 0.674]}, "method": {"name": "HSE06 supercell at one k-point, with the atoms held where r²SCAN+rVV10 left them after a search in PBEsol, and corrected for its size", "program": "VASP 6.6.1, with our DFT code for the band gap and the permittivities, and pydefect 0.10.1 for the correction"}, "notes": ["Only the nearest neighbours are listed, so longer bonds may be left out."], "caution": "Some of these results are doubtful; see the notes after them.", "values": {"host_band_gap_eV": 2.61, "stable_charges": [1, 0], "further_charges_may_be_stable": true, "transition_levels": [{"charges": "+1/0", "above_valence_band_eV": null, "below_conduction_band_eV": null}]}, "structure": {"cell": {"a": 5.79, "b": 8.641, "c": 14.872, "alpha": 74.18, "beta": 80.84, "gamma": 81.81}, "sites": [["C", "2i", 0.0065, 0.2433, 0.3173], ["C", "2i", 0.0254, 0.8387, 0.7533], ["C", "2i", 0.0552, 0.7647, 0.5233], ["C", "2i", 0.0635, 0.0219, 0.8786], ["C", "2i", 0.0952, 0.2975, 0.6312], ["C", "2i", 0.1114, 0.778, 0.358], ["C", "2i", 0.1157, 0.505, 0.1361], ["C", "2i", 0.1424, 0.0494, 0.1144], ["C", "2i", 0.148, 0.3171, 0.465], ["C", "2i", 0.1588, 0.1403, 0.1761], ["C", "2i", 0.173, 0.361, 0.3027], ["C", "2i", 0.1853, 0.8109, 0.4336], ["C", "2i", 0.1838, 0.6095, 0.0504], ["C", "2i", 0.2246, 0.3434, 0.5443], ["C", "2i", 0.2288, 0.9181, 0.7445], ["C", "2i", 0.251, 0.4678, 0.2112], ["C", "2i", 0.2479, 1.005, 0.8093], ["C", "2i", 0.3926, 0.6803, 0.0374], ["C", "2i", 0.4557, 0.548, 0.1982], ["C", "2i", 0.4736, 0.3493, 0.8894], ["H", "2i", 0.0478, 0.5481, 0.8533], ["H", "2i", 0.0757, 0.095, 0.9261], ["H", "2i", 0.0748, 0.6371, -0.0059], ["H", "2i", 0.1509, 0.3216, 0.6918], ["H", "2i", 0.2103, 0.8127, 0.2886], ["H", "2i", 0.2901, 0.0308, 0.0623], ["H", "2i", 0.3198, 0.1931, 0.1723], ["H", "2i", 0.3393, 0.8742, 0.4252], ["H", "2i", 0.3132, 0.293, 0.8974], ["H", "2i", 0.3393, 0.8782, 0.6265], ["H", "2i", 0.3814, 0.4043, 0.5348], ["H", "2i", 0.4048, 0.0656, 0.8002], ["H", "2i", 0.4481, 0.7608, 0.9699], ["H", "2i", 0.5105, 0.5276, 0.6731], ["O", "2i", 0.4129, 0.4714, 0.7319], ["O", "2i", 0.4048, 0.9165, 0.674], ["N", "2i", 0.1132, 0.805, 0.5981], ["N", "2i", 0.2521, 0.3814, 0.3771]], "relaxed_in": "r²SCAN+rVV10", "starting_structure": "a measured one from the Crystallography Open Database"}, "ground_state": {"method": "r²SCAN+rVV10", "program": "our DFT code", "energy_above_hull_meV_per_atom": 206, "magnetic_order": "none"}, "notes_on_the_results": {"notes": ["Charges from +1 to −1 were calculated, in a supercell of 152 atoms whose images lie 9.7 Å apart. There, at one mean-value k-point, away from Γ, VASP relaxed ten defect structures with PBEsol, and then, with r²SCAN+rVV10, the best at each charge that the defect held. A relaxation stops, often at its first step in the second functional, once it is predicted to gain under 4 meV more in the first or 8 meV in the second, and that gain is counted. One that runs out of steps may have up to 50 meV left. The size correction (after Kumagai and Oba) uses a static permittivity of 2.7 to 4.7 by axis. Of two sites it is on the one that is lowest at a charge of +1, by 0.03 eV in PBEsol. Its other charges were started only there, and on another site its levels may differ.", "VASP then ran HSE06 on three of the defect's structures and on the perfect cell, with the atoms held. Those are the states that were stable in r²SCAN or might become so, and the hybrid hasn't tested any other charge. The valence-band top is the perfect cell's highest level, moved by r²SCAN's step from its k-point to the true top, and the gap of 2.6 eV is HSE06's by our DFT code.", "A carrier that is widely spread in r²SCAN isn't shown to be localised in the hybrid. In so small a cell its exchange with itself and the size correction then make its level too deep, so that isn't settled.", "As the Fermi level rises through the gap, the defect's charge goes from +1 to 0. (+1/0) isn't settled, and came out 1.26 eV above the valence-band top and 1.35 eV below the conduction-band bottom. No negative state was found to be stable in the gap (though the crossing (0/−1) lies only 0.27 eV inside the conduction band).", "Counting from the valence-band top, the study from r²SCAN+rVV10's energies, in the same gap, has (+1/0) at 1.55 eV. Not all of that study's levels are settled.", "At a charge of +1, it has 1 C at 1.73 Å, where O had 1 H at 1.00 Å and 1 C at 1.34 Å (of which 1 H is now 2.21 Å away), and one H atom has moved 1.2 Å away from the defect's site. At a charge of 0, with one unpaired electron and 61% of the atoms' spin on two N and one C, it has 1 C at 1.73 Å, where O had 1 H at 1.00 Å and 1 C at 1.34 Å (of which 1 H is now 2.25 Å away), and lies 0.3 Å off the site, and one H atom has moved 1.1 Å away from the defect's site.", "At a charge of −1, HSE06 leaves a force of 0.8 eV/Å, net of any in the perfect cell, on an atom of a localised state that misses being stable by 0.27 eV, so that state might gain up to some tenths of an eV by relaxing.", "At a charge of −1 the extra electrons spread widely from each of the search's usual starting structures that settled in PBEsol, whose conduction band lies too low. So three distorted starting structures were relaxed again at a k-point where that band lies 0.09 eV higher. None gave a settled structure with those electrons localised in the gap. A DX centre isn't ruled out.", "HSE06 often makes so wide a gap too narrow, by a few tenths of an eV or, in the widest, by over 2 eV, so levels may lie further from one edge or both than is given, and one just inside the true gap may be missed.", "The remaining notes are on the crystal's structure and ground state.", "In our tests on crystals of molecules, so narrow a gap in r²SCAN+rVV10 was typically 25 to 40% narrower than HSE06's, which may itself be too narrow."], "on_the_method": {"known_error": "Twenty donors' levels were 0.13 eV from measured ones on average, but the eight deeper than 0.1 eV were 0.3 off and the worst 1.2."}}, "run_times": {"this_property": ["Our DFT code, r²SCAN single point, 2 runs (76 atoms): 13 s (18 k-points) and 25 s (64 k-points) on 16 vCPUs (Intel Xeon).", "Our DFT code, r²SCAN single point with band energies, 3 runs (76 atoms): from 19 s (30 k-points, bands at 4 k-points) to 38 s (18 k-points, bands at 70 k-points) on 16 vCPUs (Intel Xeon), summing to 79 s.", "Our DFT code, HSE06 single point with band energies (76 atoms, 18 k-points, bands at 4 k-points): 6.3 min on 32 vCPUs (Intel Xeon).", "Our DFT code, r²SCAN DFPT Γ-point phonons, permittivity and Born charges with their ground state (76 atoms, 24 k-points, further k-points of its own for the field's response): 4.9 min on 16 vCPUs (Intel Xeon).", "pydefect, finite-size charge corrections, 12 runs: 2 to 3 s each on 4 vCPUs, summing to 30 s.", "Its runs, timed or not, include those on the perfect crystal, and the semilocal search for the defect's structures."]}}